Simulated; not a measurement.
{"formula": "Zr2Zn", "space_group": "I4/mmm", "property": "orbital make-up of the electronic states", "method": {"name": "r²SCAN, with Löwdin's projections of the states", "program": "our DFT code", "known_error": "In our tests on 61 crystals, our DFT code and VASP agreed within 0.05 eV on a centre and 1 point on a share nine times in ten, but another choice of orbitals often changes a share by 10 to 60% of itself, and typically moves a centre by 0.1 eV, or by 0.3 for an early metal's d and 0.7 for a metal's p."}, "notes": ["Our DFT code projects the states on free atoms' orbitals, made orthogonal by Löwdin's method, and our own script averages over energy, so counts and shares are approximate.", "A shell's centre is the mean energy of the middle 80% of its filled states, over all its element's atoms, and its marks are the means around their 10% and 90% points. Its count includes its share of the bonds, so a formally empty shell has one too.", "In our tests against measurement (in arXiv:1505.05245 and arXiv:2007.11150), r²SCAN put the d states of Zn and Cd 1.6 to 3.2 eV too high.", "Energies are from the Fermi level, and states are counted down to −17 eV. A shell may have gaps between its marks, so its centre is a mean and needn't be a level. Weight in a distant band can pull a mark far out, and the centre too.", "Densities of states are of both spins, and are converged to about 5%, except beside narrow peaks and in dips. Those at the Fermi level are averaged over about 0.1 eV, so beside a steep edge they take in its tail.", "The rest of the states lies in shells that aren't named, such as most elements' outer s, or in no orbital, as between the atoms. Most metals' empty p shells aren't projected on, so their neighbours' counts and shares take in part of that weight."], "structure": {"cell": {"a": 3.289, "c": 11.32}, "sites": [["Zr", "4e", 0, 0, 0.3439], ["Zn", "2a", 0, 0, 0]], "relaxed_in": "r²SCAN", "starting_structure": "a calculated one from the Materials Project"}, "values": {"filled_shells": {"Zr 4d": {"electrons_per_atom": 3.2, "centre_eV": -1.56, "lower_mark_eV": -3.8, "upper_mark_eV": -0.4}, "Zn 3d": {"electrons_per_atom": 9.9, "centre_eV": -7.33, "lower_mark_eV": -7.5, "upper_mark_eV": -7.2}}, "states_at_the_fermi_level_per_eV_per_atom": 0.94, "mean_states_per_eV_per_atom_in_ranges_from_the_fermi_level": {"−1.5 to 0 eV": 0.92, "−0.3 to 0 eV": 0.89, "0 to 0.3 eV": 0.99, "0 to 1.5 eV": 1.09}, "shares_at_the_fermi_level_percent": {"Zr 4d": 72, "Zn 3d": 1, "the rest": 27}, "states_at_the_fermi_level_per_eV_per_atom_of_its_element": {"Zr 4d": 1.02, "Zn 3d": 0.019}}, "ground_state": {"method": "r²SCAN", "program": "our DFT code", "energy_above_hull_meV_per_atom": 18, "magnetic_order": "none"}, "notes_on_the_results": {"notes": ["Within 1.5 eV of the Fermi level the density of states, per eV and atom and averaged over about 0.1 eV, is highest (2.38) at +1.45 eV. Within 1.5 eV of the Fermi level it is lowest (0.47) at +0.60 eV."]}, "run_times": {"this_property": ["Our DFT code, r²SCAN single point with density of states (3 atoms, 11×11×11 k-mesh, 21×21×21 k-mesh for the density of states): 13 s on 4 vCPUs (AMD EPYC)."]}}